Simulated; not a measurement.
{"film": "amorphous HfAl₂O₅", "gas": "O₂", "method": "Plane-wave PAW DFT in VASP 6.6.1, at Γ, in fixed periodic cells with one neutral molecule or atom of the gas. The learned potential PET-MAD-S 1.6, with D3, proposed the sites and paths, and chose the optimiser's steps. It knows no spin, so it was shown N₂ in place of O₂. The search can therefore miss places where O₂ takes an electron from the film or reacts with it. Any structure here was then relaxed on r²SCAN+rVV10's own forces, with a cutoff of 400 eV and VASP's standard PAW datasets for most non-metals. Those settings also gave the vibrations, and leave multiple bonds such as N₂'s about 1% too long. Energies are single points at those structures, with more accurate datasets and a cutoff of 600 eV, in r²SCAN+rVV10, rev-vdW-DF2, PBE0-D3(BJ) and r²SCAN. The last lacks long-range dispersion, and any of them may prefer another site or path than the first's. O₂ is held in its triplet. Energies have no zero-point or thermal term, unless they say so.", "cells": "The film is modelled by 6 periodic cells, with no surface, which were chosen from 8 for a low energy and a wide gap. First the learned potential PET-MAD-S 1.6 quenched them from the melt at a median of about 70 K/ps, with springs to keep hot anions from pairing. r²SCAN, in an earlier build of our DFT code, then aged each by keeping whichever of over 100 local disturbances lowered it, and r²SCAN+rVV10 relaxed it to zero stress. This case tried 5 of them, with their atoms relaxed again in VASP.", "check_against_measurements": "This case has no verdict of its own. r²SCAN+rVV10's medians, with zero-point energy, were compared with measurements by marks that were set beforehand. Plain, melt-quenched amorphous SiO₂ passes, against silica glass. For He, Ne, H₂, O₂, Ar and N₂ the barriers to diffusion are off by 0.11 eV (14%) on average, and the permeabilities, at 200 to 1,000 °C, by a factor of 5. With Kr too, the permeabilities' activation energies are off by 0.16 eV (19%). Ar's barriers are too high, and O₂'s and N₂'s too low. SiO₂ of ordinary density that was built by bond switching is too open: its permeabilities are about 30 times too high, and their activation energies just miss their mark of 25%. A looser set of four barriers to diffusion, whose real films may differ from these cells, is off by 44%, and misses its mark of 35%. He's in amorphous ZrSiO₄ is within 1%, and water's is too low by under 10% in SiO₂ and by about a quarter in porous SiCOH, but H₂'s in hydrogenated carbon is six times too high. Against membranes that probably have pores or defects, with no mark, the activation energies of He and H₂ in SiC:H are six to eight times too high, and in the most methylated SiCOH, He's is about 20% too high and CO₂'s a third of the measured one. So a deposited film may pass a gas far more easily than these cells do.", "known_errors": "These are of the barrier to permeation in r²SCAN+rVV10, with percentages of the values' mean size. A case's cells scatter by 0.42 eV (37%) on average, as a standard deviation, so a median of five is itself rough. In cells of 22 films, nearly all of light elements, eight k-points or single points in a second code (our DFT code) each moved it by under 0.01 eV (under 1%) on average. Relaxing at the final settings moved it by 0.02 eV (1%), mostly through one cell that fell by a fifth. In the learned potential, eight copies of the cell with one molecule lowered it by 0.04 eV (3%) on average, and by up to 0.12 eV, in the 20 that converged. A harder search from another seed gave the same value, to 0.03 eV, in 24 of 28 cells, a lower one in two, a higher one in one, and no path in one. ", "film_alone": {"atoms_in_a_cell": {"Al": 28, "Hf": 14, "O": 70}, "density_g_per_cm3": 5.81, "median_gap_at_Γ_eV": {"r²SCAN+rVV10": 4.54, "rev-vdW-DF2": 3.98, "PBE0-D3(BJ)": 6.43, "r²SCAN": 4.63}}, "definitions": "A cell's path is the lowest that was found on which the gas can go on without end, in any one direction, through the periodic film. A window is a narrow place between two voids, and a top is a maximum of the energy along a path. The barrier to permeation is the highest top's energy minus the free gas's, and is negative where the whole path lies below that. The barrier to diffusion is that top's energy minus the cell's lowest site's, for a gas that has come to equilibrium among the sites. The gas has to stay whole, with no new covalent bond, though it may bind to a metal's ion, and H₂O, NH₃, HF and H₂ to any cation. Nothing here includes pinholes, cracks, grain boundaries, pores wider than a cell or transport after a reaction, any of which can carry far more in a real film. The potential searched the windows, dropping any hop in which the gas reacts, and it alone shows that a path joins up. DFT converged those of its tops that could be the highest, and their rivals, and then relaxed to both sides of the highest. A ring is a loop of the film's bonds at that top. The gas is followed in straight lines from the top to the minima on both sides, and may cross the smallest ring well before or after the top, which counts only if that ring is still whole. A larger ring is also named if one was found around the gas at the top. A top's lowest vibration is taken for the one along the path, and is left out. The gas's vibrations are harmonic, with the film held. One whose force constant is negative or under 0.05 eV/Å² is listed as soft, and is raised to that wherever it's used. The film's strain energy is that of its atoms as they stand, with the gas taken away, minus the relaxed film's. Two of the film's atoms count as bonded up to 0.33 Å beyond their covalent radii's sum, but not a metal to a metal, Si or Ge, nor two cations that only share an edge. A bond is listed as broken or made only if their distance also changes by more than 0.5 Å.", "cells_with_a_value": 5, "doubts": ["Some of these results are doubtful; see the notes after them."], "median_barrier_to_permeation_eV": {"r²SCAN+rVV10": 3.46, "rev-vdW-DF2": 3.54, "PBE0-D3(BJ)": 4.0, "r²SCAN": 3.8}, "methods_with_dispersion_agree_on_that": {"on_the_sign": true, "spread_eV": 0.54, "as_a_percent_of_r²SCAN+rVV10's": 16}, "median_barrier_to_diffusion_eV": {"r²SCAN+rVV10": 2.84, "rev-vdW-DF2": 2.84, "PBE0-D3(BJ)": 3.19, "r²SCAN": 2.81}, "r²SCAN+rVV10's_medians_with_the_gas's_zero-point_energy_eV": {"permeation": 3.51, "diffusion": 2.85}, "rough_permeability": {"about": "By transition-state theory at each cell's highest top alone: (kT/h) × (q_top/q_gas) × exp(−E/kT) × L²/(3V) ÷ RT. E is the barrier to permeation with no zero-point energy, L the path's repeat and V the cell's volume. q_top is the partition function of the gas's vibrations there, less the lowest, and q_gas the free ideal gas's in a unit volume, both from the bottoms of their wells. Every method takes r²SCAN+rVV10's vibrations. For a dilute gas, the flux through a film is this times the difference in pressure, divided by the thickness. It leaves out other paths and tops, tunnelling, the film's own motion and any change in the film on heating. It's therefore uncertain by a power of ten at best, and by many where the barrier is high, the film is cold or the cells differ.", "median_log10_of_mol_per_m_s_Pa": {"25 °C": {"r²SCAN+rVV10": -74.9, "rev-vdW-DF2": -76.3, "PBE0-D3(BJ)": -84.3, "r²SCAN": -80.7}, "200 °C": {"r²SCAN+rVV10": -53.0, "rev-vdW-DF2": -53.9, "PBE0-D3(BJ)": -59.1, "r²SCAN": -56.7}, "400 °C": {"r²SCAN+rVV10": -41.9, "rev-vdW-DF2": -42.5, "PBE0-D3(BJ)": -46.2, "r²SCAN": -44.5}}, "r²SCAN+rVV10's_in_each_cell": {"25 °C": [-69.4, -74.9, -94.8, -88.5, -72.1], "200 °C": [-49.7, -53.0, -65.5, -61.7, -51.4], "400 °C": [-39.6, -41.9, -50.6, -48.1, -40.8]}}, "by_cell": {"cell 1": {"search": "The potential tried 71 windows and relaxed 45 hops among 50 sites, in 31,983 force calls. The path repeats after 11.0 Å. DFT was run at 1 of its 6 tops, and at 0 of rival paths. It found a dip beside the highest, and so searched on beyond that.", "highest_top": {"energy_above_the_free_gas_eV": {"r²SCAN+rVV10": 3.11, "rev-vdW-DF2": 3.2, "PBE0-D3(BJ)": 3.52, "r²SCAN": 3.45}, "r²SCAN+rVV10": {"it_is": "a converged saddle", "zero-point_energy_above_the_free_gas's_eV": 0.07, "gas's_wavenumbers_per_cm": [230, 310, 340, 420, 1390], "gas's_bonds_Å": [1.251], "nearest_contacts_Å": "O···O 2.27, O···O 2.30, O···Hf 2.31, O···O 2.33, O···Al 2.38, O···O 2.39", "gas's_Bader_charge": -0.28, "gas's_share_of_its_free_spin": 0.86, "from_its_centre_to_the_untouched_film's_nearest_atom_Å": 1.74, "film's_largest_move_Å": "O 0.53", "film's_strain_energy_eV": 1.17, "film's_bonds_changed": "none", "gas's_atoms_from_its_centre_Å": "O -0.35 -0.32 0.41; O 0.35 0.32 -0.41", "film's_atoms_within_4_Å_of_that_centre": "O 0.27 -1.80 -1.29; O 1.77 -0.72 1.31; Al 1.65 -1.65 -0.18; O 0.24 1.89 1.41; O -2.34 0.71 0.76; Hf 0.00 -0.15 -2.65; O -0.86 2.16 -1.36; Al -2.33 1.15 -0.95; Al 1.86 1.18 1.83; O -2.03 -0.28 -2.00; Al -1.38 1.61 1.96; Al 0.77 2.88 -0.09; O 2.39 2.02 0.25; O 1.77 0.68 -2.68; O -1.99 -1.74 2.02; Al -0.76 -3.20 -1.07; O 3.06 -1.21 -1.12; O -1.22 0.51 3.31; Al -3.26 -0.87 1.19; O 1.68 -3.35 0.24; O -0.86 -3.78 0.61"}}, "barrier_to_diffusion_eV": {"r²SCAN+rVV10": 1.76, "rev-vdW-DF2": 1.78, "PBE0-D3(BJ)": 1.82, "r²SCAN": 1.74}, "the_step_across_that_top_in_r²SCAN+rVV10": {"gas's_move_Å": 1.2, "film's_largest_move_Å": 0.4, "smallest_ring_found_that_the_gas_passes_through": "Al₄HfO₅", "top_above_the_minima_on_its_two_sides,_at_the_relaxations'_settings_eV": [0.15, 0.17]}}, "cell 2": {"search": "The potential tried 72 windows and relaxed 109 hops among 61 sites, in 66,831 force calls. The path repeats after 14.8 Å. DFT was run at 3 of its 11 tops, and at 0 of rival paths. It found a dip beside the highest, and so searched on beyond that.", "highest_top": {"energy_above_the_free_gas_eV": {"r²SCAN+rVV10": 3.46, "rev-vdW-DF2": 3.54, "PBE0-D3(BJ)": 3.97, "r²SCAN": 3.8}, "r²SCAN+rVV10": {"it_is": "a converged saddle", "zero-point_energy_above_the_free_gas's_eV": 0.06, "gas's_wavenumbers_per_cm": [250, 300, 330, 390, 1260], "gas's_bonds_Å": [1.269], "nearest_contacts_Å": "O···Al 2.09, O···O 2.27, O···O 2.35, O···O 2.36, O···O 2.39, O···O 2.40", "gas's_Bader_charge": -0.4, "gas's_share_of_its_free_spin": 0.81, "from_its_centre_to_the_untouched_film's_nearest_atom_Å": 1.55, "film's_largest_move_Å": "O 0.79", "film's_strain_energy_eV": 1.63, "film's_bonds_changed": {"broken": {"Al–O": 1}, "made": {"Hf–O": 1}}, "gas's_atoms_from_its_centre_Å": "O 0.54 0.25 -0.22; O -0.54 -0.25 0.22", "film's_atoms_within_4_Å_of_that_centre": "O 0.65 -1.92 -1.14; Al 1.95 -1.27 -0.06; O -0.01 1.89 1.44; O -1.63 1.30 -1.17; O 1.50 -0.88 1.65; Hf -0.06 0.18 2.57; Al -0.80 0.29 -2.47; Al -0.84 2.51 0.00; O 0.87 1.02 -2.34; O -1.58 -1.23 2.28; Al -0.60 -2.96 -0.43; O -1.43 -1.36 -2.46; O -2.88 0.85 1.24; O -2.20 -2.55 0.13; O 3.23 -0.59 -1.18; Al -3.16 -0.97 1.25; O 3.20 1.32 1.11; O 0.53 3.61 -0.22; Al 2.93 0.03 2.27; O -0.06 -3.58 1.14; Al -3.36 1.71 -0.38; Hf 1.90 3.02 1.28; O 1.82 1.19 3.18; O 2.51 -2.91 0.20"}}, "barrier_to_diffusion_eV": {"r²SCAN+rVV10": 2.84, "rev-vdW-DF2": 2.84, "PBE0-D3(BJ)": 2.93, "r²SCAN": 2.81}, "the_step_across_that_top_in_r²SCAN+rVV10": {"gas's_move_Å": 1.5, "film's_largest_move_Å": 0.6, "smallest_ring_found_that_the_gas_passes_through": "Al₃Hf₂O₅", "top_above_the_minima_on_its_two_sides,_at_the_relaxations'_settings_eV": [0.49, 0.05]}}, "cell 3": {"search": "The potential tried 70 windows and relaxed 164 hops among 85 sites, in 70,969 force calls. The path repeats after 14.5 Å. DFT was run at 5 of its 19 tops, and at 1 of rival paths.", "highest_top": {"energy_above_the_free_gas_eV": {"r²SCAN+rVV10": 4.64, "rev-vdW-DF2": 4.53, "PBE0-D3(BJ)": 5.22, "r²SCAN": 5.0}, "r²SCAN+rVV10": {"it_is": "a converged saddle", "zero-point_energy_above_the_free_gas's_eV": 0.05, "gas's_wavenumbers_per_cm": [230, 270, 330, 450, 1170], "gas's_bonds_Å": [1.286], "nearest_contacts_Å": "O···O 2.13, O···O 2.15, O···Hf 2.23, O···O 2.35, O···O 2.35, O···Al 2.47", "gas's_Bader_charge": -0.49, "gas's_share_of_its_free_spin": 0.73, "from_its_centre_to_the_untouched_film's_nearest_atom_Å": 1.85, "film's_largest_move_Å": "O 1.24", "film's_strain_energy_eV": 3.23, "film's_bonds_changed": {"broken": {"Hf–O": 1}, "made": {"Al–O": 1, "Hf–O": 1}}, "gas's_atoms_from_its_centre_Å": "O 0.55 0.13 0.30; O -0.55 -0.13 -0.30", "film's_atoms_within_4_Å_of_that_centre": "O -0.04 -2.21 -0.52; O -1.48 1.79 -0.34; O 1.92 -0.32 -1.56; Hf -0.01 -0.84 -2.35; O 0.40 -0.92 2.39; Hf 1.30 -2.28 1.02; Al 2.39 1.31 -0.86; Al -1.15 2.16 1.57; O 0.56 2.07 1.97; O -2.24 0.73 1.80; O 1.19 2.65 -0.61; Al -2.88 0.79 0.13; O 2.83 -1.05 1.30; Hf 1.84 0.58 2.66; Al -0.46 3.16 -0.87; O -2.50 -2.18 0.60; O 2.81 1.59 1.00; Al -1.68 -3.01 -0.77; O -3.44 -0.42 -0.99; O -1.91 -2.11 -2.30; O 0.33 0.78 -3.63; Al 1.91 3.25 1.12; Al -1.81 -2.83 2.08"}}, "barrier_to_diffusion_eV": {"r²SCAN+rVV10": 3.12, "rev-vdW-DF2": 2.89, "PBE0-D3(BJ)": 3.24, "r²SCAN": 3.12}, "the_step_across_that_top_in_r²SCAN+rVV10": {"gas's_move_Å": 1.9, "film's_largest_move_Å": 2.2, "smallest_ring_found_that_the_gas_passes_through": "Al₅HfO₆", "larger_ring_found_around_the_gas_at_the_top": "Al₆HfO₇", "top_above_the_minima_on_its_two_sides,_at_the_relaxations'_settings_eV": [1.72, 2.04]}}, "cell 4": {"search": "The potential tried 70 windows and relaxed 139 hops among 79 sites, in 78,989 force calls. The path repeats after 15.5 Å. DFT was run at 5 of its 12 tops, and at 11 of rival paths. It found a dip beside the highest, and so searched on beyond that.", "highest_top": {"energy_above_the_free_gas_eV": {"r²SCAN+rVV10": 4.23, "rev-vdW-DF2": 4.19, "PBE0-D3(BJ)": 4.8, "r²SCAN": 4.59}, "r²SCAN+rVV10": {"it_is": "the highest of a few structures that were relaxed across the path, as no saddle converged near the proposed one", "zero-point_energy_above_the_free_gas's_eV": 0.08, "gas's_wavenumbers_per_cm": [260, 370, 540, 610, 1180], "gas's_bonds_Å": [1.305], "nearest_contacts_Å": "O···Al 1.92, O···O 2.03, O···Hf 2.14, O···O 2.20, O···Hf 2.25, O···O 2.32", "gas's_Bader_charge": -0.68, "gas's_share_of_its_free_spin": 0.59, "from_its_centre_to_the_untouched_film's_nearest_atom_Å": 1.74, "film's_largest_move_Å": "O 0.78", "film's_strain_energy_eV": 3.1, "film's_bonds_changed": {"broken": {"Hf–O": 2}, "made": {"Al–O": 1, "Hf–O": 2}}, "gas's_atoms_from_its_centre_Å": "O -0.50 0.41 -0.08; O 0.50 -0.41 0.08", "film's_atoms_within_4_Å_of_that_centre": "Al 1.52 0.15 -1.45; O 0.23 1.60 -1.57; O -0.82 -0.56 2.02; O 0.35 -1.15 -2.12; O 0.77 1.67 1.61; Hf -2.40 -0.02 0.80; O -1.90 -1.59 -0.53; Hf 1.22 -0.31 2.21; O 2.69 -0.52 -0.16; Al -0.53 -2.56 -1.41; O -1.82 1.92 1.48; O -2.81 1.18 -0.94; O 2.78 1.82 -1.20; Al 1.40 3.04 -1.41; Al -0.48 2.57 2.56; Hf -1.82 2.88 -1.51; O 2.55 -1.81 2.14; O 2.32 0.10 -3.02; O -0.59 -3.83 -0.05; Al 0.80 -0.69 -3.77; Al -1.10 -1.33 3.52; Al 3.90 0.83 -0.17"}}, "barrier_to_diffusion_eV": {"r²SCAN+rVV10": 4.05, "rev-vdW-DF2": 3.93, "PBE0-D3(BJ)": 4.0, "r²SCAN": 4.05}}, "cell 5": {"search": "The potential tried 71 windows and relaxed 116 hops among 71 sites, in 72,082 force calls. The path repeats after 10.9 Å. DFT was run at 1 of its 4 tops, and at 1 of rival paths.", "highest_top": {"energy_above_the_free_gas_eV": {"r²SCAN+rVV10": 3.28, "rev-vdW-DF2": 3.2, "PBE0-D3(BJ)": 4.0, "r²SCAN": 3.6}, "r²SCAN+rVV10": {"it_is": "a converged saddle", "zero-point_energy_above_the_free_gas's_eV": 0.05, "gas's_wavenumbers_per_cm": [230, 340, 380, 430, 1050], "gas's_bonds_Å": [1.34], "nearest_contacts_Å": "O···O 2.11, O···Al 2.22, O···Al 2.24, O···Hf 2.28, O···O 2.35, O···O 2.36", "gas's_Bader_charge": -0.66, "gas's_share_of_its_free_spin": 0.63, "from_its_centre_to_the_untouched_film's_nearest_atom_Å": 1.84, "film's_largest_move_Å": "O 0.80", "film's_strain_energy_eV": 1.61, "film's_bonds_changed": {"made": {"Al–O": 1}}, "gas's_atoms_from_its_centre_Å": "O -0.06 0.04 -0.67; O 0.06 -0.04 0.67", "film's_atoms_within_4_Å_of_that_centre": "O -1.62 1.37 -0.18; Hf 2.15 -0.54 -0.09; Al -0.07 2.18 0.51; O 1.59 1.69 0.09; Al -0.82 -2.09 0.85; O -1.92 -1.40 -0.39; O 0.94 -2.23 0.93; Al -2.47 0.07 0.79; O 1.49 -1.15 -1.97; O -1.88 -1.14 2.04; O -0.05 2.27 2.29; O 3.03 -0.92 1.71; O -0.72 3.59 -0.21; O -2.68 1.40 2.08; Al -2.27 2.75 -1.19; Al -2.47 -2.10 -1.90; Al 0.82 -1.16 -3.57; O 3.85 0.63 -0.28; Al -1.46 1.71 3.28"}}, "barrier_to_diffusion_eV": {"r²SCAN+rVV10": 2.74, "rev-vdW-DF2": 2.46, "PBE0-D3(BJ)": 3.19, "r²SCAN": 2.73}, "the_step_across_that_top_in_r²SCAN+rVV10": {"gas's_move_Å": 4.6, "film's_largest_move_Å": 0.8, "smallest_ring_found_that_the_gas_passes_through": "Al₃HfO₄", "top_above_the_minima_on_its_two_sides,_at_the_relaxations'_settings_eV": [2.12, 1.76]}}}, "notes_on_the_results": {"doubts": ["The gas broke up or bonded to the film in r²SCAN+rVV10's runs at 4 of 39 sites and tops. Those runs are left out. Many starts force it into tight places, so that share isn't a likelihood. Such a reaction could hold it more tightly, or carry it through in another form. A path also has to go round any hop in which it reacts, which can make the barrier far higher.", "At cell 2's highest top, the gas has taken 0.4 of an electron, so it's partly an ion, which semilocal functionals tend to favour.", "In r²SCAN+rVV10 the gas stops in a dip beside cell 2's highest top, and the top beyond that dip wasn't found, so the value is only a lower bound for that path.", "The search in cell 2 stopped at its limit, so a lower path is more likely to have been missed there.", "At cell 3's highest top, the gas has taken 0.5 of an electron, so it's partly an ion, which semilocal functionals tend to favour.", "At cell 3's highest top, some of the gas's spin has passed to the film.", "In cell 3, r²SCAN+rVV10 confirmed no saddle at 2 of the path's tops, and slid well aside and below the proposal there, so the value may be too low.", "The search in cell 3 stopped at its limit, so a lower path is more likely to have been missed there.", "At cell 3's lowest site, the gas has taken 0.4 of an electron, so it's partly an ion, which semilocal functionals tend to favour.", "At cell 3's lowest site, some of the gas's spin has passed to the film.", "The relaxations from the two sides of cell 4's highest top ended in about the same place, so DFT hasn't shown what it joins.", "At cell 4's highest top, the gas has taken 0.7 of an electron, so it's partly an ion, which semilocal functionals tend to favour.", "At cell 4's highest top, some of the gas's spin has passed to the film.", "In cell 4, r²SCAN+rVV10 confirmed no saddle at 3 of the path's tops, and slid well aside and below the proposal there, so the value may be too low.", "The search in cell 4 stopped at its limit, so a lower path is more likely to have been missed there.", "At cell 4's lowest site, the gas has taken 0.9 of an electron, so it's partly an ion, which semilocal functionals tend to favour.", "At cell 4's lowest site, some of the gas's spin has passed to the film.", "At cell 5's highest top, the gas has taken 0.7 of an electron, so it's partly an ion, which semilocal functionals tend to favour.", "At cell 5's highest top, some of the gas's spin has passed to the film.", "At cell 5's highest top, r²SCAN+rVV10's gap is only 0.18 eV, so another electronic state may be lower.", "The search in cell 5 stopped at its limit, so a lower path is more likely to have been missed there."]}, "run_times": ["r²SCAN+rVV10 relaxation and vibrations of the free gas, in VASP (2 atoms): 442 s on 16 vCPUs (AMD EPYC).", "single points in r²SCAN+rVV10, then rev-vdW-DF2, then r²SCAN, then PBE0-D3(BJ), in VASP, 16 runs (2 to 114 atoms): 340 to 5,571 s each on 16 vCPUs (AMD EPYC, Intel Xeon).", "r²SCAN+rVV10 relaxation of the film alone, in VASP, 15 runs (112 atoms): 220 to 919 s each on 16 vCPUs (AMD EPYC, Intel Xeon).", "the search for sites and paths with the learned potential PET-MAD-S 1.6, 5 runs (114 atoms): 3,582 to 11,564 s each on 16 vCPUs (AMD EPYC, Intel Xeon).", "r²SCAN+rVV10 relaxation of the gas at a site, in VASP, 11 runs (114 atoms): 526 to 2,211 s each on 16 vCPUs (AMD EPYC, Intel Xeon).", "r²SCAN+rVV10 search for the saddle at a top, in VASP, 32 runs (114 atoms): 674 to 25,465 s each on 16 vCPUs (AMD EPYC, Intel Xeon).", "r²SCAN+rVV10 relaxations from both sides of the highest top, in VASP, 5 runs (114 atoms): 1,386 to 9,023 s each on 16 vCPUs (AMD EPYC, Intel Xeon).", "single points in r²SCAN+rVV10, in VASP, 10 runs (112 atoms): 297 to 445 s each on 16 vCPUs (AMD EPYC, Intel Xeon).", "r²SCAN+rVV10 vibrations of the gas in the held film, in VASP, 10 runs (114 atoms): 1,163 to 2,033 s each on 16 vCPUs (AMD EPYC, Intel Xeon)."]}